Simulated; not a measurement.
{"material": "amorphous SiO₂/largely crystalline HfO₂ with an oxide layer of 50% Dy and 50% La, at 3.6×10¹⁴ cations/cm²", "family": "thinner and thicker dipole layers between amorphous silica and largely crystalline hafnia", "design": {"dopant": "La", "codopant": "Dy", "share": 50, "cations": 4}, "added_cations_1e14_per_cm2": {"Dy": 1.81, "La": 1.81}, "method": "Learned potentials made this structure. NEP89 quenched the two films, and PET-MAD relaxed them, and then, with every mass set to 25 u, melted the middle of the stack at 5000 K, held it at 3200 K for 4.5 ps, cooled it to 1400 K in 9 ps and then to 100 K, and relaxed it. r²SCAN in our DFT code at 500 eV (PAW, Γ point, dipole correction) then relaxed it for up to 12 steps, towards 0.12 eV/Å. Atoms tagged 0 stayed where the potentials put them, and those tagged 2 moved as one body. The undoped stacks' and crystalline oxides' values were calculated beforehand in our DFT code, with the same PAW files. A threshold shift is the vacuum step of a blank, which is the same stack with a layer of HfO₂, less this stack's. The learned potential is poor for open 4f shells, so it melted Y in place of Dy, and only the DFT relaxation tells the two apart. There Dy is trivalent, with its 4f electrons held in the core, so their levels are left out of the gap. The blank's layer has as many cations as this one. What HSE06 adds to the blank is taken from a blank with eight. No cell was tested for whether bonds still join the silica to the hafnia.", "check_against_measurements": "At this dose the method failed its check. With La, Al and Y, mean shifts from the blank were 0.165 V off, where predicting no shift gives 0.166, though the three came out in the measured order. From the stack with no layer, which wasn't the check's zero, they were 0.05 V off. The measured values were interpolated or scaled from other doses, and the other elements and quantities are unchecked at this one. Measured with Dy alone, in other stacks: about −0.25 V from a 1 nm cap, of which an unknown share reached the interface (Van Elshocht et al., Journal of Vacuum Science and Technology B 27, 209, 2009). Measured with La alone, in other stacks: −55 mV for each 10¹⁴/cm² (Suarez-Segovia et al., IEEE Electron Device Letters), and −0.35 V from a cap of unknown dose (Sato et al., VLSI Symposium 2008).", "limits": "There is no silicon channel, gate metal or fixed charge, and the layer was put at the interface by hand. The potentials have no explicit long-range electrostatics. PET-MAD's energies favour large dipoles more than r²SCAN's do, so it probably exaggerates differences between layers. The slab's free faces can set its gap. The melt's height is fixed by an assumed volume for each oxide, which the added thickness mostly repeats.", "note": "This is one small glass. Its step scatters from glass to glass by 0.6 to 1.2 V, depending on the layer, so only the mean of many is a prediction. A state's shares are as our DFT code divides it among the atoms, and another division would give other shares.", "caution": "Some of these results are doubtful; see the notes after them.", "zero_of_the_shifts": "The blank only adds HfO₂ to HfO₂, which should shift nothing, yet its vacuum step lies 0.21 ± 0.05 V from that of the stack with no layer, for an unknown cause. So the zero of these shifts is unsure by about that much, and those from the blank were mostly more negative than the measured ones.", "threshold_shift_of_all_cells_V": {"mean": -0.312, "standard_error": 0.072, "cells": 128, "mean_from_the_stack_with_no_layer": -0.099}, "r2SCAN": {"vacuum_step_hafnia_less_silica_eV": -1.041, "slab_gap_eV": 4.34, "highest_filled_state_shares": {"O": 0.95, "Si": 0.0, "Hf": 0.05, "La": 0.0, "Dy": 0.0}, "lowest_empty_state_shares": {"O": 0.49, "Si": 0.01, "Hf": 0.41, "La": 0.06, "Dy": 0.02}, "threshold_shift_V": -0.35, "largest_force_left_eV_per_angstrom": 0.182, "dopants": {"Dy": {"effective_coordination_number": 5.47, "oxygen_bond_angstrom": 2.259, "share_of_its_oxygens_on_Si": 0.42, "share_of_its_oxygens_on_Hf": 0.75}, "La": {"effective_coordination_number": 5.84, "oxygen_bond_angstrom": 2.465, "share_of_its_oxygens_on_Si": 0.42, "share_of_its_oxygens_on_Hf": 0.75}}, "Si_O_Si_bridges": 44, "oxygens_on_one_Si": 8, "O_O_bonds": 0}, "structure_from_the_learned_potentials": {"cell_angstrom": [10.5, 10.5, 28.0], "elements": "O O O O O O O O O O Si O O Si O Si O Si Si Si O O Si O Si Si O O O O O O O O O Si Si Si Si O O O O Si Si Si Si O O O O O O Si O Si Si Si O Si Si O O O Si O O O O O O O O O Hf O O Hf O O O O Hf Hf O Hf Hf O O O O O O O Hf Hf Hf O O O Hf O O O O Hf O O O O O Hf Hf O O O O Hf O O O Hf Hf O O Hf Hf O O O Hf O Hf O O Hf Hf O Hf O Hf O O O O O La O O O La Dy Dy O", "tags": "1111110101100110011011001100011111101000000011001010110101000101010000002122121222221111211211111221122111122212122222112121221122222111112122111111111111", "positions_angstrom": [[0.205, 5.887, 13.636], [2.757, 2.01, 11.254], [9.57, 10.052, 10.865], [0.163, 2.267, 11.18], [9.86, 5.653, 11.165], [8.235, 5.488, 17.271], [4.453, 9.65, 6.769], [9.186, 2.75, 13.391], [8.537, 1.467, 6.32], [8.102, 7.272, 10.207], [3.131, 5.845, 11.857], [7.376, 3.233, 5.008], [0.946, 4.693, 7.009], [2.688, 2.829, 12.666], [5.746, 0.199, 10.652], [6.876, 3.673, 8.931], [5.668, 2.308, 6.532], [6.366, 0.118, 12.14], [1.487, 1.955, 10.228], [7.638, 4.477, 6.048], [7.606, 4.661, 10.0], [6.973, 2.118, 9.4], [7.037, 1.801, 5.793], [3.736, 7.984, 8.828], [7.577, 2.523, 13.713], [10.401, 10.268, 9.531], [4.227, 7.091, 6.421], [0.634, 2.072, 6.601], [2.06, 8.692, 6.903], [1.309, 2.302, 13.485], [2.539, 4.342, 12.115], [3.984, 5.924, 10.455], [7.097, 1.529, 12.491], [7.144, 6.873, 12.672], [10.027, 8.036, 12.324], [10.15, 5.696, 7.033], [9.325, 9.505, 12.455], [1.544, 3.213, 7.339], [5.978, 0.838, 9.18], [6.539, 0.26, 5.416], [0.088, 8.867, 8.735], [5.784, 6.479, 8.398], [7.687, 3.846, 7.547], [4.573, 2.698, 7.658], [7.088, 7.765, 11.371], [4.793, 7.031, 9.596], [0.469, 8.68, 7.153], [9.09, 5.178, 5.908], [5.653, 7.914, 10.66], [5.279, 3.87, 8.573], [5.574, 10.069, 13.398], [10.352, 9.984, 6.377], [1.384, 0.4, 9.792], [10.402, 1.89, 12.744], [9.738, 0.863, 8.508], [0.259, 6.59, 12.167], [5.798, 6.813, 6.791], [8.783, 5.816, 9.956], [4.536, 1.378, 8.614], [9.944, 0.983, 6.907], [3.575, 8.362, 7.239], [7.568, 9.348, 11.922], [6.461, 5.6, 5.962], [10.197, 0.302, 13.09], [6.073, 9.755, 6.632], [3.769, 2.618, 13.828], [9.519, 5.755, 8.526], [6.605, 8.215, 6.48], [3.15, 3.108, 6.998], [6.627, 10.364, 8.048], [1.504, 2.949, 8.926], [10.481, 7.232, 6.636], [4.68, 1.35, 21.175], [9.915, 0.264, 19.316], [1.178, 8.071, 22.565], [1.175, 9.325, 20.982], [7.818, 10.329, 17.065], [6.427, 5.487, 21.464], [8.086, 7.691, 18.565], [1.18, 6.6, 21.177], [6.426, 4.112, 22.935], [8.174, 9.327, 20.982], [9.927, 5.488, 21.465], [4.68, 2.82, 22.566], [1.846, 0.011, 16.345], [1.094, 3.997, 18.724], [8.411, 1.723, 16.82], [9.538, 3.036, 17.953], [8.177, 6.603, 21.174], [9.876, 7.126, 15.822], [5.175, 7.772, 18.615], [1.181, 4.074, 20.985], [4.069, 2.784, 16.948], [6.435, 10.396, 19.324], [1.36, 6.151, 15.366], [1.314, 0.064, 18.358], [10.308, 9.426, 15.582], [2.929, 1.672, 22.992], [2.927, 4.113, 22.943], [3.994, 6.193, 13.144], [8.126, 4.141, 18.86], [9.923, 1.674, 22.992], [2.929, 6.924, 22.992], [6.413, 5.238, 19.315], [9.93, 5.314, 19.36], [3.046, 8.76, 16.199], [3.209, 6.813, 15.829], [6.427, 9.364, 22.94], [8.178, 1.355, 21.166], [4.678, 6.602, 21.173], [1.488, 2.167, 18.003], [9.925, 0.237, 21.465], [4.789, 3.821, 18.407], [6.426, 6.921, 22.991], [9.927, 6.923, 22.991], [4.684, 9.326, 20.98], [4.675, 4.075, 20.984], [2.927, 0.238, 21.465], [3.036, 0.345, 19.373], [5.247, 5.16, 17.036], [1.177, 1.35, 21.182], [4.605, 9.596, 18.78], [4.679, 8.071, 22.564], [10.02, 0.912, 16.031], [2.928, 9.364, 22.933], [8.178, 2.821, 22.561], [6.422, 6.664, 17.643], [6.861, 2.791, 18.095], [8.178, 4.079, 20.979], [6.432, 1.67, 22.989], [8.177, 8.072, 22.566], [9.926, 4.115, 22.936], [6.43, 0.235, 21.464], [2.97, 4.577, 19.069], [8.76, 9.217, 14.187], [9.783, 6.795, 17.773], [8.292, 9.617, 18.889], [2.605, 8.794, 18.088], [1.178, 2.823, 22.569], [6.943, 3.975, 13.998], [2.928, 5.485, 21.469], [9.922, 9.365, 22.937], [2.149, 4.345, 15.274], [0.866, 5.535, 17.307], [6.699, 7.444, 15.791], [1.781, 6.763, 11.657], [8.212, 6.075, 14.407], [4.783, 9.728, 16.631], [1.403, 8.407, 14.951], [7.396, 1.648, 15.095], [4.515, 4.757, 14.82], [2.316, 2.217, 15.802], [6.615, 9.608, 15.241], [10.295, 8.907, 17.619]]}, "structure_after_r2SCAN": {"cell_angstrom": [10.5, 10.5, 28.0], "elements": "O O O O O O O O O O Si O O Si O Si O Si Si Si O O Si O Si Si O O O O O O O O O Si Si Si Si O O O O Si Si Si Si O O O O O O Si O Si Si Si O Si Si O O O Si O O O O O O O O O Hf O O Hf O O O O Hf Hf O Hf Hf O O O O O O O Hf Hf Hf O O O Hf O O O O Hf O O O O O Hf Hf O O O O Hf O O O Hf Hf O O Hf Hf O O O Hf O Hf O O Hf Hf O Hf O Hf O O O O O La O O O La Dy Dy O", "tags": "1111110101100110011011001100011111101000000011001010110101000101010000002122121222221111211211111221122111122212122222112121221122222111112122111111111111", "positions_angstrom": [[0.56, 5.881, 13.364], [3.022, 1.915, 11.047], [9.646, 10.16, 10.841], [0.425, 2.178, 11.165], [9.751, 5.585, 11.166], [8.765, 5.625, 16.797], [4.453, 9.65, 6.769], [9.569, 2.58, 13.336], [8.537, 1.467, 6.32], [8.1, 7.282, 10.158], [3.019, 5.807, 11.621], [7.376, 3.233, 5.008], [0.946, 4.693, 7.009], [3.014, 2.827, 12.4], [5.78, 0.209, 10.64], [6.876, 3.673, 8.931], [5.668, 2.308, 6.532], [6.53, 0.139, 12.059], [1.667, 1.886, 10.141], [7.638, 4.477, 6.048], [7.559, 4.674, 9.998], [6.98, 2.118, 9.381], [7.037, 1.801, 5.793], [3.736, 7.984, 8.828], [7.929, 2.513, 13.511], [10.467, 10.292, 9.483], [4.227, 7.091, 6.421], [0.634, 2.072, 6.601], [2.06, 8.692, 6.903], [1.754, 2.248, 13.368], [2.604, 4.254, 11.767], [4.149, 5.922, 10.468], [7.405, 1.494, 12.331], [7.104, 6.85, 12.623], [10.137, 7.993, 12.151], [10.15, 5.696, 7.033], [9.567, 9.516, 12.354], [1.544, 3.213, 7.339], [5.978, 0.838, 9.18], [6.539, 0.26, 5.416], [0.088, 8.867, 8.735], [5.784, 6.479, 8.398], [7.687, 3.846, 7.547], [4.573, 2.698, 7.658], [7.111, 7.789, 11.346], [4.838, 7.08, 9.586], [0.469, 8.68, 7.153], [9.09, 5.178, 5.908], [5.68, 7.986, 10.627], [5.279, 3.87, 8.573], [5.713, 10.204, 13.339], [10.352, 9.984, 6.377], [1.487, 0.353, 9.652], [10.821, 1.763, 12.726], [9.738, 0.863, 8.508], [0.338, 6.545, 11.907], [5.798, 6.813, 6.791], [8.73, 5.812, 9.923], [4.536, 1.378, 8.614], [9.944, 0.983, 6.907], [3.575, 8.362, 7.239], [7.646, 9.327, 11.836], [6.461, 5.6, 5.962], [10.775, 0.13, 12.962], [6.073, 9.755, 6.632], [4.241, 2.783, 13.411], [9.519, 5.755, 8.526], [6.605, 8.215, 6.48], [3.15, 3.108, 6.998], [6.627, 10.364, 8.048], [1.504, 2.949, 8.926], [10.481, 7.232, 6.636], [5.231, 1.512, 20.753], [10.424, 0.442, 18.894], [1.729, 8.233, 22.143], [1.726, 9.487, 20.559], [8.323, 10.422, 16.734], [6.978, 5.648, 21.042], [8.618, 7.785, 18.171], [1.731, 6.761, 20.755], [6.977, 4.273, 22.512], [8.725, 9.489, 20.56], [10.478, 5.65, 21.042], [5.231, 2.981, 22.144], [2.301, 0.114, 15.97], [1.66, 4.191, 18.259], [8.914, 1.817, 16.516], [10.066, 3.204, 17.516], [8.728, 6.764, 20.752], [10.313, 7.385, 15.38], [5.648, 7.927, 18.189], [1.732, 4.235, 20.563], [4.699, 2.9, 16.547], [6.984, 10.528, 18.928], [2.011, 6.263, 14.86], [1.825, 0.186, 17.983], [10.832, 9.547, 15.192], [3.48, 1.834, 22.57], [3.478, 4.274, 22.521], [3.451, 6.268, 13.099], [8.695, 4.317, 18.437], [10.474, 1.835, 22.57], [3.48, 7.085, 22.57], [6.963, 5.398, 18.902], [10.489, 5.48, 18.924], [3.56, 8.878, 15.858], [3.802, 6.944, 15.565], [6.978, 9.525, 22.518], [8.729, 1.516, 20.744], [5.229, 6.763, 20.751], [2.026, 2.324, 17.6], [10.476, 0.399, 21.043], [5.38, 3.96, 18.004], [6.977, 7.082, 22.569], [10.478, 7.084, 22.568], [5.235, 9.488, 20.558], [5.226, 4.236, 20.561], [3.478, 0.399, 21.042], [3.572, 0.521, 18.956], [5.84, 5.268, 16.599], [1.728, 1.511, 20.759], [5.138, 9.77, 18.413], [5.23, 8.233, 22.142], [10.472, 1.013, 15.665], [3.479, 9.526, 22.511], [8.729, 2.983, 22.139], [6.929, 6.824, 17.289], [7.393, 2.939, 17.79], [8.729, 4.241, 20.557], [6.983, 1.832, 22.567], [8.728, 8.233, 22.144], [10.477, 4.276, 22.514], [6.981, 0.396, 21.042], [3.527, 4.733, 18.625], [9.04, 9.388, 13.954], [10.328, 6.953, 17.302], [8.85, 9.702, 18.501], [3.09, 8.938, 17.735], [1.729, 2.984, 22.147], [7.371, 4.01, 13.683], [3.48, 5.646, 21.047], [10.474, 9.526, 22.515], [2.726, 4.411, 15.018], [1.401, 5.732, 16.84], [7.159, 7.604, 15.464], [1.722, 6.65, 11.092], [8.622, 6.15, 14.176], [5.23, 9.954, 16.33], [1.946, 8.498, 14.596], [7.694, 1.713, 14.917], [5.007, 4.881, 14.452], [2.922, 2.282, 15.503], [7.015, 9.78, 15.027], [10.818, 9.044, 17.268]]}, "notes_on_the_results": {"known_limit": "Where our DFT code holds a lanthanide's 4f shell in the core, it uses pslibrary's PAW files with an added f projector. That projector was set by agreement with VASP, so a repeat in VASP isn't wholly independent. "}, "run_times": ["melt and quench of 2 cells with the learned potential PET-MAD, 64 runs (154 atoms): 1,974 to 5,751 s each on 4 vCPUs (AMD EPYC, Intel Xeon).", "r²SCAN relaxation in our DFT code, 128 runs (154 atoms): 101 to 719 s each on 16 vCPUs (AMD EPYC, Intel Xeon).", "HSE06 single point in our DFT code, 4 runs (154 atoms): 476 to 935 s each on 16 vCPUs (AMD EPYC, Intel Xeon)."]}